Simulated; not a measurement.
{"formula": "Ag3BS3", "space_group": "C2/c", "property": "relaxed structure and formation energy", "method": {"name": "r²SCAN", "program": "dft", "known_error": "On compounds other than oxides and halides in our tests, it missed measured formation enthalpies by 0.06 eV per atom and volumes by 1.6% on average. Its competing phases and elements may have used any of our builds. Put on one zero, their energies agreed within 0.13 meV per atom in nine of ten, but about one magnetic run in fifty ended in another state."}, "notes": ["A learned potential took the relaxation's first steps, and DFT finished it. No distortion of lower symmetry was looked for, except any that an order of spins or orbitals brings, so the crystal may be unstable against one.", "The hull is built from a list of measured and predicted phases of these elements, in the same method. Most of those were relaxed by a learned potential and then loosely by DFT, which in a few left the potential's cell as it was.", "In our tests the cohesive energies of 22 transition metals missed by 0.4 eV per atom on average, and a compound carries its elements' errors in proportion.", "A label such as Ag1 counts that element's sites, in the structure's order.", "The formation energy is relative to fcc Ag, α-rhombohedral B and orthorhombic S₈.", "Our list of phases has no other structure of this formula, so none was compared.", "r²SCAN puts Cu's and Ag's filled d levels too high, so such a compound's gap is typically 0.6 to 1.1 eV too narrow, and can close."], "structure": {"cell": {"a": 11.382, "b": 6.394, "c": 15.301, "beta": 101.56}, "sites": [["Ag", "8f", 0.0756, 0.2477, 0.1404], ["Ag", "8f", 0.0759, 0.1297, 0.9566], ["Ag", "8f", 0.1501, 0.239, 0.7855], ["B", "8f", 0.2312, 0.2294, 0.6258], ["S", "8f", 0.0873, 0.3561, 0.6244], ["S", "8f", 0.129, 0.1402, 0.326], ["S", "8f", 0.2408, 0.037, 0.084]], "relaxed_in": "r²SCAN", "before_relaxation": {"source": "a guess, made by putting other elements into another crystal's structure, and relaxing or resizing it with learned potentials", "space_group": "C2/c", "cell": {"a": 11.409, "b": 6.34, "c": 15.667, "beta": 102.57}, "sites": [["Ag", "8f", 0.0714, 0.25, 0.1373], ["Ag", "8f", 0.0778, 0.1262, 0.9573], ["Ag", "8f", 0.1427, 0.2347, 0.782], ["B", "8f", 0.2319, 0.2249, 0.6259], ["S", "8f", 0.0876, 0.3507, 0.6245], ["S", "8f", 0.1283, 0.1412, 0.3291], ["S", "8f", 0.2397, 0.0471, 0.0878]]}}, "values": {"formation_energy_eV_per_atom": -0.27, "energy_above_hull_meV_per_atom": 0, "cohesive_energy_eV_per_atom": 3.65, "band_gap_eV": 1.46, "gap_is_direct": false, "least_direct_gap_eV": 1.7, "density_g_per_cm3": 5.24, "volume_Å3_per_atom": 19.48, "magnetic_order": "none", "dimensions_of_bonding": 3, "is_polar": false, "nearest_neighbours_Å": {"B–S": 1.82, "Ag–S": 2.48}, "neighbours": {"Ag1": "4 S at 2.55 to 2.87 Å and 3 Ag (1 at 2.91, 1 at 3.10 and 1 at 3.16 Å) [AgS₄, with angles of 76 to 132°]", "Ag2": "4 S (2 at 2.48 to 2.49 and 2 at 2.80 to 3.13 Å, the nearest two 154° apart) and 4 Ag at 2.90 to 3.16 Å [1 more S at 3.69 Å]", "Ag3": "5 S (3 at 2.53 to 2.57 and 2 at 3.35 to 3.40 Å), 1 B at 2.78 Å and 3 Ag (1 at 2.99, 1 at 3.10 and 1 at 3.37 Å) [2 more S at 3.87 to 3.90 Å]", "B": "3 S (2 at 1.82 and 1 at 1.83 Å) and 1 Ag at 2.78 Å", "S1 and S3": "1 B at 1.82 to 1.83 Å and 4 Ag (3 at 2.48 to 2.60 and 1 at 3.13 to 3.35 Å)", "S2": "1 B at 1.82 Å and 4 Ag at 2.53 to 2.87 Å"}, "lowest_mixture_of_other_formulas": [{"formula": "Ag9BS6", "space_group": "P1", "share_of_atoms": 0.571, "formation_energy_eV_per_atom": -0.19, "structure_is_by_analogy": true}, {"formula": "AgBS2", "space_group": "R3c", "share_of_atoms": 0.429, "formation_energy_eV_per_atom": -0.371, "structure_is_by_analogy": true}], "energy_above_that_mixture_meV_per_atom": -2}, "notes_on_the_results": {"notes": ["Through its 4 S, Ag1 shares edges with 2 Ag, and corners with 10 Ag (Ag–S–Ag 70 to 146°) and 4 B. Through its 4 S, Ag2 shares a face with 1 Ag, an edge with 1 Ag, and corners with 8 Ag (Ag–S–Ag 70 to 145°) and 4 B. Through its 5 S, Ag3 shares a face with 1 Ag, edges with 2 Ag and 1 B, and corners with 10 Ag (Ag–S–Ag 89 to 146°) and 3 B. Through its 3 S, B shares an edge with 1 Ag, and corners with 11 Ag.", "The relaxed crystal is itself among the listed phases, one built by analogy with a form of Ag₃AsS₃.", "No moments survive from a start with parallel spins.", "The band gap is indirect, from a point near k = (0, 0.6, 0) to Γ. The least direct gap lies at Γ. Here k is in the reciprocal axes of the conventional cell."]}, "run_times": {"relaxation_and_ground_state": ["The learned potential PET-MAD, first guess at the structure, which DFT may not use (28 atoms): 18 s on 4 vCPUs (AMD EPYC).", "r²SCAN single point, 2 runs (28 atoms): 13 s (24 k-points, spin-polarised) and 13 s (72 k-points) on 16 vCPUs (AMD EPYC).", "r²SCAN relaxation (28 atoms, 24 k-points, 6 steps): 14 s on 16 vCPUs (AMD EPYC).", "r²SCAN single point with band energies, 2 runs (28 atoms, 24 k-points): 10 s (bands at 14 k-points) and 25 s (bands at 65 k-points) on 16 vCPUs (AMD EPYC).", "Together these used 21 vCPU-minutes."]}}